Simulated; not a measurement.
{"subject": "A step of wet etching: the Ti–O bond of Ti(OH)₃–OSi(OH)₃, attacked in water by HF with H₃O⁺, with 3 further water molecules", "context": "The cluster is a free molecule that stands for one site of a silicate of Ti, with no lattice to hold it. A metal starts with at most four neighbours here, fewer than it has in many solids, and so may react far more easily than its film. Its levels include its uptake of water, which is taken to be fast, so they aren't like for like with a nonmetal's. It can take up only the case's own few waters, which it shares with any second metal, so it may still have too few. The etchant is met in acidified HF. Clusters and etchants are crossed systematically, so this needn't be a workable etch, and one step's rate isn't a film's etch rate.", "cluster_smiles": "O[Si](O)(O)[O:2][Ti:1]([OH])([OH])[OH]", "etchant_smiles": "[FH:3].[OH3+]", "numbered_atoms": "1 is the centre, 2 leaves it, and 3 or an atom like it attacks. Protons on N, O, S and halogens are free to move, so the names are of the starting forms.", "total_charge": 1, "method": {"search": "A learned potential (OrbMol-v2), with a correction for the solvent that we fitted to DFT, searched at random for the complexes, intermediates and saddles, with protons passing directly or by way of the other molecules. It kept only paths on which the named etchant breaks the named bond, though a water may bind the centre too, and which leave the cluster's other bonds whole. So an attack by another of the molecules, on another bond or on a capping group may be faster. It also left out structures with a further bridge to a metal, which can be much lower. Most of that search ran on a quicker network that we taught to copy the potential, which then refined the lowest. A second search tried more of the waters on each metal, and other ways of sharing them and their protons, at the minima and saddles of the likelier paths, and a third did so again at those that then seemed to decide the barrier. DFT converged those that seemed clearly lower, and ωB97M-V chose among them. B3LYP-D4 binds each of a metal's ligands about 10 kJ/mol more weakly than ωB97M-V. That, and its liking for H₃O⁺, were then allowed for in choosing those forms, the paths and the side wells. All structures are closed shells, so no path by way of radicals, or of the solid's own electrons and holes, was searched.", "structures_and_vibrations": "B3LYP-D4 in PySCF, in a C-PCM continuum of water with SMD's radii (but at least 2 Å for metals), then converged the lowest candidates, followed each saddle downhill to both its ends by relaxations in short steps, and gave the vibrations, by differences of its forces. Its basis is def2-SVP on H to F, and def2-TZVP on heavier atoms without the main groups' f functions, with diffuse functions on N, chalcogens and halogens. Every structure, vibration and energy here is from DFT or beyond. ", "energies": "Final energies are single points by PySCF, in the def2-TZVPD basis with density fitting, in SMD's continuum of water at 25 °C, with SMD18's radii for Br and I and at least 2 Å for each metal. Elements past Kr have def2's scalar-relativistic core potentials, and there is no other relativity, no spin–orbit coupling and no counterpoise correction. The second continuum is C-PCM, with 1.2 times the van der Waals radii (1.32 Å for H, and at least 2.4 Å for metals) and no surface tensions. The values in a vacuum are on the same structures. There most ions with two or more negative charges don't bind their last electrons, which only the basis holds in. CCSD(T) is a composite estimate of its basis limit in a vacuum, with ωB97M-V's solvation energy added: Hartree–Fock in quadruple zeta, MP2's correlation extrapolated from triple and quadruple zeta (both by PySCF), and Psi4's DLPNO-CCSD(T) less its local MP2 in triple zeta, with its normal cut-offs, but for a tight one on pairs and looser ones on triples. The bases are jun-cc-pV(n+d)Z for H, B to F and Al to Cl, cc-pwCVnZ for the d block, and aug-cc-pwCVnZ less its highest diffuse shell for the heavier p block, with core potentials from Cu on. The d block's outer cores and the heavier p block's d shells are correlated, and other cores are frozen. On 14 small reactions of ours, the local approximation was 0.014 eV (0.6% of their mean size) from canonical CCSD(T) on average, and at most 0.04 eV (3%), and bound every complex a little too weakly.", "charges_and_bond_orders": "Charges, Wiberg's bond orders (both in intrinsic atomic orbitals) and frontier levels are ωB97M-V's in SMD. Atoms are numbered by their lines in that point's own structure, and angles are in degrees.", "free_energies": "A free energy adds to each method's energy the zero-point and thermal terms of a rigid rotor and harmonic oscillator, with Grimme's free-rotor entropy for soft modes, at 1 mol/L. Each state is the lowest arrangement that was found for it, with no symmetry number or entropy of conformers, so values are for one bond. Changes of conformer and of hydrogen bonds, the moves of protons away from an intermediate's centre or within the reactants' and products' complexes, and a metal's uptake of water are all taken to be fast.", "barriers_and_rates": "The barrier is the largest rise in free energy along the path, from the separate reactants, their complex, or any intermediate that is reached before that rise's top. B3LYP-D4, with estimated thermal terms, judges which minima off the path are so reached. But where such a minimum seemed deep enough to raise the barrier, and its way in lay within about 30 kJ/mol of that top, ωB97M-V at 25 °C settles it for all methods. Every method's barrier is along the path that is lowest by ωB97M-V, which needn't be its own lowest. Rates are Eyring's, with no tunnelling or recrossing. The continuum is that of pure water at 25 °C at every temperature, which is a rough stand-in for a hot or concentrated bath, and its own entropy is counted in the energy. Bringing molecules together costs a gas's entropy here, so a barrier from the separate reactants probably grows too fast with temperature, by roughly 15 kJ/mol in 100 K, and these rates give no reliable activation energy."}, "known_errors": "These calculations missed their check against measurements, in every method. On 31 measured rates of molecules in water, ωB97M-V's barriers are 13 kJ/mol (17%) off on average, which is over a hundredfold in rate. It orders 49 of 53 clearly different pairs of molecules' rates rightly, but its differences are about as far off as the measured ones are large. Against 19 etch rates of Si, Ge and their compounds, each taken as one site's barrier, it's 27 kJ/mol (30%) off, and orders only 16 of 21 clear pairs rightly, so it doesn't predict selectivities. Its 22 activation energies are 30 kJ/mol (51%) too low on average. No molecule tested an oxidation, fluoride's attack on Si, or any bond of Si or Ge but Si–O, and nothing tested HfO₂, ZrO₂, a low-k film or any III–V compound but AlN. For metals, ωB97M-V's barriers are 15 kJ/mol (29%) too low on average for eight exchanges on dissolved Al and Ga. Against nine etch rates of metals' oxides they are 44 (54%) too low, and order only 8 of 14 clear pairs rightly. In our own tests, three new searches in place of the one, with an earlier and less thorough way of following them up, moved 102 barriers by 4 kJ/mol (6%) on average, 13 of them by over 10, and by at most 26. Converging and vibrating the structures again in a triple-zeta basis on every atom moved 21 smaller cases' barriers by 1.2 kJ/mol (1.4%) on average, and by at most 4. The forces leave out the grid's response. Adding it, on a finer grid, moved 34 structures' free energies by 0.3 kJ/mol on average (0.4% of a typical barrier), and by at most 3.", "separate_reactants": {"about": "The zero of every level is the cluster alone at 1 mol/L, and the etchant together with its waters at 1 mol/L, each in the continuum. That leaves out the coming together of HF and H₃O⁺ from a dilute bath, whose free energy is +21 kJ/mol by ωB97M-V at 1 mol/L, from three waters round each. Its metal has taken up no more water there, so the other levels include any that it then binds.", "cluster": {"centre": "Ti6", "centre's_charge": 1.55, "centre's_neighbours": [{"atoms": "Ti6–O5", "group": "O(Si), which leaves", "length_ang": 1.827, "bond_order": 0.88, "charge": -0.91, "hydrogen_bonds_accepted": 0}, {"atoms": "Ti6–O7", "group": "OH", "length_ang": 1.817, "bond_order": 0.98, "charge": -0.79, "hydrogen_bonds_accepted": 0, "angle_from_the_leaving_atom": 112}, {"atoms": "Ti6–O8", "group": "OH", "length_ang": 1.827, "bond_order": 0.93, "charge": -0.79, "hydrogen_bonds_accepted": 1, "angle_from_the_leaving_atom": 101}, {"atoms": "Ti6–O9", "group": "OH", "length_ang": 1.805, "bond_order": 1.03, "charge": -0.77, "hydrogen_bonds_accepted": 0, "angle_from_the_leaving_atom": 113}], "highest_filled_eV": -11.263, "lowest_empty_eV": 0.496}, "etchant_with_its_waters": {"molecules": "HF + H₃O⁺ + 3 H₂O", "highest_filled_eV": -12.274, "imaginary_modes_counted_as_real_per_cm": ["30i"]}}, "mechanism": "binding first: the metal takes a new group, beside its waters or in place of one, and the bond breaks afterwards", "lowest_path_found": [{"point": "the reactants' complex", "molecules": "SiTiH₁₂O₉²⁺ + F⁻ + 2 H₂O", "free_energy_at_25_C_kJ_per_mol": {"ωB97M-V": -27.1, "PBE0-D3(BJ)": -13.6, "r²SCAN-D4": -24.6, "LC-ωPBE-D3(BJ)": -20.0, "ωB97M-V in C-PCM": -27.7}, "energy_without_thermal_terms_by_ωB97M-V_kJ_per_mol": -117.5, "centre": "Ti6", "centre's_charge": 1.53, "centre's_neighbours": [{"atoms": "Ti6–O5", "group": "O(Si), which leaves", "length_ang": 1.783, "bond_order": 1.09, "charge": -0.8, "hydrogen_bonds_accepted": 0}, {"atoms": "Ti6–O7", "group": "OH₂", "length_ang": 2.062, "bond_order": 0.42, "charge": -0.69, "hydrogen_bonds_accepted": 0, "angle_from_the_leaving_atom": 95}, {"atoms": "Ti6–O8", "group": "OH₂", "length_ang": 2.12, "bond_order": 0.34, "charge": -0.71, "hydrogen_bonds_accepted": 0, "angle_from_the_leaving_atom": 96}, {"atoms": "Ti6–O9", "group": "OH₂", "length_ang": 2.161, "bond_order": 0.3, "charge": -0.7, "hydrogen_bonds_accepted": 0, "angle_from_the_leaving_atom": 172}, {"atoms": "Ti6–O13", "group": "OH", "length_ang": 1.789, "bond_order": 1.16, "charge": -0.68, "hydrogen_bonds_accepted": 0, "angle_from_the_leaving_atom": 102}, {"atoms": "Ti6–O14", "group": "OH₂", "length_ang": 2.02, "bond_order": 0.49, "charge": -0.69, "hydrogen_bonds_accepted": 0, "angle_from_the_leaving_atom": 90}]}, {"point": "saddle 1", "what": "Between the two ends of its descents, Ti6–F10 forms and H21 moves from F10 to O14.", "unstable_mode_per_cm": "118i", "that_mode_mostly_changes": ["O14–H21", "F10–H21", "Ti6–F10"], "free_energy_at_25_C_kJ_per_mol": {"ωB97M-V": -14.8, "PBE0-D3(BJ)": -1.1, "r²SCAN-D4": -14.0, "LC-ωPBE-D3(BJ)": -4.6, "ωB97M-V in C-PCM": -24.9}, "energy_without_thermal_terms_by_ωB97M-V_kJ_per_mol": -92.5, "centre": "Ti6", "centre's_charge": 1.51, "centre's_neighbours": [{"atoms": "Ti6–O5", "group": "O(Si), which leaves", "length_ang": 1.871, "bond_order": 0.77, "charge": -0.92, "hydrogen_bonds_accepted": 0}, {"atoms": "Ti6–O7", "group": "OH", "length_ang": 1.839, "bond_order": 0.98, "charge": -0.77, "hydrogen_bonds_accepted": 0, "angle_from_the_leaving_atom": 166}, {"atoms": "Ti6–O8", "group": "OH₂", "length_ang": 2.08, "bond_order": 0.4, "charge": -0.69, "hydrogen_bonds_accepted": 0, "angle_from_the_leaving_atom": 88}, {"atoms": "Ti6–O9", "group": "OH", "length_ang": 1.812, "bond_order": 1.07, "charge": -0.73, "hydrogen_bonds_accepted": 0, "angle_from_the_leaving_atom": 98}, {"atoms": "Ti6–F10", "group": "F", "length_ang": 2.175, "bond_order": 0.24, "charge": -0.56, "hydrogen_bonds_accepted": 1, "angle_from_the_leaving_atom": 85}, {"atoms": "Ti6–O13", "group": "OH₂", "length_ang": 2.093, "bond_order": 0.39, "charge": -0.69, "hydrogen_bonds_accepted": 0, "angle_from_the_leaving_atom": 87}], "other_changing_bonds": [{"atoms": "F10–H21", "length_ang": 1.151, "bond_order": 0.39}, {"atoms": "O14–H21", "length_ang": 1.195, "bond_order": 0.43}]}, {"point": "intermediate 1", "what": "an intermediate with the bond whole, and a new group other than water on the metal", "molecules": "SiTiH₁₀O₈F⁺ + 3 H₂O", "free_energy_at_25_C_kJ_per_mol": {"ωB97M-V": -69.5, "PBE0-D3(BJ)": -52.2, "r²SCAN-D4": -62.3, "LC-ωPBE-D3(BJ)": -59.1, "ωB97M-V in C-PCM": -78.9}, "energy_without_thermal_terms_by_ωB97M-V_kJ_per_mol": -158.8, "centre": "Ti6", "centre's_charge": 1.56, "centre's_neighbours": [{"atoms": "Ti6–O5", "group": "O(Si), which leaves", "length_ang": 1.789, "bond_order": 1.06, "charge": -0.82, "hydrogen_bonds_accepted": 0}, {"atoms": "Ti6–O7", "group": "OH₂", "length_ang": 2.142, "bond_order": 0.33, "charge": -0.72, "hydrogen_bonds_accepted": 0, "angle_from_the_leaving_atom": 93}, {"atoms": "Ti6–O8", "group": "OH", "length_ang": 1.833, "bond_order": 0.97, "charge": -0.72, "hydrogen_bonds_accepted": 1, "angle_from_the_leaving_atom": 98}, {"atoms": "Ti6–O9", "group": "OH₂", "length_ang": 2.111, "bond_order": 0.36, "charge": -0.71, "hydrogen_bonds_accepted": 0, "angle_from_the_leaving_atom": 94}, {"atoms": "Ti6–F10", "group": "F", "length_ang": 1.813, "bond_order": 0.79, "charge": -0.5, "hydrogen_bonds_accepted": 0, "angle_from_the_leaving_atom": 101}, {"atoms": "Ti6–O14", "group": "OH₂", "length_ang": 2.204, "bond_order": 0.27, "charge": -0.71, "hydrogen_bonds_accepted": 0, "angle_from_the_leaving_atom": 173}], "imaginary_modes_counted_as_real_per_cm": ["46i"]}, {"point": "saddle 2", "what": "Between the two ends of its descents, H27 moves from O11 to O5.", "unstable_mode_per_cm": "581i", "that_mode_mostly_changes": ["O5–H27", "O11–H27"], "free_energy_at_25_C_kJ_per_mol": {"ωB97M-V": -42.6, "PBE0-D3(BJ)": -26.4, "r²SCAN-D4": -38.9, "LC-ωPBE-D3(BJ)": -34.7, "ωB97M-V in C-PCM": -48.6}, "energy_without_thermal_terms_by_ωB97M-V_kJ_per_mol": -116.6, "centre": "Ti6", "centre's_charge": 1.55, "centre's_neighbours": [{"atoms": "Ti6–O5", "group": "OH(Si), which leaves", "length_ang": 2.061, "bond_order": 0.42, "charge": -0.92, "hydrogen_bonds_accepted": 0}, {"atoms": "Ti6–O7", "group": "OH", "length_ang": 1.8, "bond_order": 1.09, "charge": -0.71, "hydrogen_bonds_accepted": 0, "angle_from_the_leaving_atom": 95}, {"atoms": "Ti6–O8", "group": "OH₂", "length_ang": 2.162, "bond_order": 0.31, "charge": -0.71, "hydrogen_bonds_accepted": 0, "angle_from_the_leaving_atom": 85}, {"atoms": "Ti6–O9", "group": "OH", "length_ang": 1.835, "bond_order": 0.96, "charge": -0.75, "hydrogen_bonds_accepted": 1, "angle_from_the_leaving_atom": 90}, {"atoms": "Ti6–F10", "group": "F", "length_ang": 1.831, "bond_order": 0.75, "charge": -0.52, "hydrogen_bonds_accepted": 0, "angle_from_the_leaving_atom": 160}, {"atoms": "Ti6–O12", "group": "OH₂", "length_ang": 2.193, "bond_order": 0.28, "charge": -0.72, "hydrogen_bonds_accepted": 0, "angle_from_the_leaving_atom": 79}], "other_changing_bonds": [{"atoms": "O5–H27", "length_ang": 1.201, "bond_order": 0.41}, {"atoms": "O11–H27", "length_ang": 1.214, "bond_order": 0.41}], "other_imaginary_modes_counted_as_real_per_cm": ["120i"]}, {"point": "intermediate 2", "what": "an intermediate with the bond whole, and a new group other than water on the metal", "molecules": "SiTiH₁₀O₈F⁺ + 3 H₂O", "free_energy_at_25_C_kJ_per_mol": {"ωB97M-V": -47.8, "PBE0-D3(BJ)": -24.9, "r²SCAN-D4": -30.3, "LC-ωPBE-D3(BJ)": -40.8, "ωB97M-V in C-PCM": -50.9}, "energy_without_thermal_terms_by_ωB97M-V_kJ_per_mol": -136.7, "centre": "Ti6", "centre's_charge": 1.45, "centre's_neighbours": [{"atoms": "Ti6–O5", "group": "OH(Si), which leaves", "length_ang": 2.459, "bond_order": 0.13, "charge": -0.9, "hydrogen_bonds_accepted": 0}, {"atoms": "Ti6–O7", "group": "OH₂", "length_ang": 2.143, "bond_order": 0.32, "charge": -0.72, "hydrogen_bonds_accepted": 0, "angle_from_the_leaving_atom": 80}, {"atoms": "Ti6–O9", "group": "O", "length_ang": 1.629, "bond_order": 2.02, "charge": -0.61, "hydrogen_bonds_accepted": 0, "angle_from_the_leaving_atom": 175}, {"atoms": "Ti6–F10", "group": "F", "length_ang": 1.88, "bond_order": 0.61, "charge": -0.55, "hydrogen_bonds_accepted": 1, "angle_from_the_leaving_atom": 82}, {"atoms": "Ti6–O12", "group": "OH₂", "length_ang": 2.068, "bond_order": 0.41, "charge": -0.69, "hydrogen_bonds_accepted": 0, "angle_from_the_leaving_atom": 78}, {"atoms": "Ti6–O14", "group": "OH₂", "length_ang": 2.071, "bond_order": 0.4, "charge": -0.69, "hydrogen_bonds_accepted": 0, "angle_from_the_leaving_atom": 81}]}, {"point": "saddle 3", "what": "Between the two ends of its descents, Ti6–O5 breaks.", "unstable_mode_per_cm": "57i", "that_mode_mostly_changes": ["O5–Ti6"], "free_energy_at_25_C_kJ_per_mol": {"ωB97M-V": -31.4, "PBE0-D3(BJ)": -16.4, "r²SCAN-D4": -17.8, "LC-ωPBE-D3(BJ)": -28.6, "ωB97M-V in C-PCM": -30.6}, "energy_without_thermal_terms_by_ωB97M-V_kJ_per_mol": -118.3, "centre": "Ti6", "centre's_charge": 1.47, "centre's_neighbours": [{"atoms": "Ti6–O5", "group": "OH(Si), which leaves", "length_ang": 3.037, "bond_order": 0.04, "charge": -0.9, "hydrogen_bonds_accepted": 1}, {"atoms": "Ti6–O7", "group": "OH₂", "length_ang": 2.06, "bond_order": 0.41, "charge": -0.71, "hydrogen_bonds_accepted": 0, "angle_from_the_leaving_atom": 61}, {"atoms": "Ti6–O9", "group": "O", "length_ang": 1.625, "bond_order": 2.03, "charge": -0.61, "hydrogen_bonds_accepted": 0, "angle_from_the_leaving_atom": 163}, {"atoms": "Ti6–F10", "group": "F", "length_ang": 1.872, "bond_order": 0.62, "charge": -0.56, "hydrogen_bonds_accepted": 1, "angle_from_the_leaving_atom": 76}, {"atoms": "Ti6–O12", "group": "OH₂", "length_ang": 2.093, "bond_order": 0.36, "charge": -0.71, "hydrogen_bonds_accepted": 0, "angle_from_the_leaving_atom": 76}, {"atoms": "Ti6–O14", "group": "OH₂", "length_ang": 2.058, "bond_order": 0.41, "charge": -0.7, "hydrogen_bonds_accepted": 0, "angle_from_the_leaving_atom": 93}]}, {"point": "the products' complex", "molecules": "TiH₈O₅F⁺ + SiH₄O₄ + 2 H₂O", "free_energy_at_25_C_kJ_per_mol": {"ωB97M-V": -41.7, "PBE0-D3(BJ)": -22.9, "r²SCAN-D4": -27.7, "LC-ωPBE-D3(BJ)": -36.1, "ωB97M-V in C-PCM": -46.8}, "energy_without_thermal_terms_by_ωB97M-V_kJ_per_mol": -130.5, "centre": "Ti6", "centre's_charge": 1.46, "centre's_neighbours": [{"atoms": "Ti6–O5", "group": "OH(Si), which leaves", "length_ang": 4.042, "bond_order": 0, "charge": -0.89, "hydrogen_bonds_accepted": 1}, {"atoms": "Ti6–O7", "group": "OH₂", "length_ang": 2.076, "bond_order": 0.4, "charge": -0.7, "hydrogen_bonds_accepted": 0}, {"atoms": "Ti6–O8", "group": "OH₂", "length_ang": 2.472, "bond_order": 0.14, "charge": -0.73, "hydrogen_bonds_accepted": 1}, {"atoms": "Ti6–O9", "group": "O", "length_ang": 1.647, "bond_order": 1.89, "charge": -0.62, "hydrogen_bonds_accepted": 1}, {"atoms": "Ti6–F10", "group": "F", "length_ang": 1.842, "bond_order": 0.71, "charge": -0.55, "hydrogen_bonds_accepted": 0}, {"atoms": "Ti6–O12", "group": "OH₂", "length_ang": 2.109, "bond_order": 0.36, "charge": -0.72, "hydrogen_bonds_accepted": 0}, {"atoms": "Ti6–O14", "group": "OH₂", "length_ang": 2.097, "bond_order": 0.38, "charge": -0.69, "hydrogen_bonds_accepted": 0}]}], "barrier": {"at_25_C_kJ_per_mol": {"ωB97M-V": 38.1, "PBE0-D3(BJ)": 35.8, "r²SCAN-D4": 44.4, "LC-ωPBE-D3(BJ)": 30.5, "ωB97M-V in C-PCM": 48.3}, "range_over_the_methods_kJ_per_mol": 17.8, "that_range_as_percent_of_ωB97M-V's_barrier": 47, "by_ωB97M-V_it_runs": "from intermediate 1 to saddle 3", "its_parts_by_ωB97M-V_kJ_per_mol": {"energy_in_a_vacuum": 57.4, "the_continuum": -16.9, "zero_point_energy": -1.8, "thermal_enthalpy": -1.4, "minus_T_times_entropy": 0.8}, "the_same_rise_by_the_structures'_B3LYP-D4_kJ_per_mol": 27.8}, "rates": [{"celsius": 25, "barrier_by_ωB97M-V_kJ_per_mol": 38.1, "log10_of_the_rate_per_second_with_1_mol_per_L_of_etchant_with_its_parts_together": {"ωB97M-V": 6.1, "PBE0-D3(BJ)": 6.5, "r²SCAN-D4": 5.0, "LC-ωPBE-D3(BJ)": 7.4, "ωB97M-V in C-PCM": 4.3}}, {"celsius": 80, "barrier_by_ωB97M-V_kJ_per_mol": 38.5, "log10_of_the_rate_per_second_with_1_mol_per_L_of_etchant_with_its_parts_together": {"ωB97M-V": 7.2, "PBE0-D3(BJ)": 7.5, "r²SCAN-D4": 6.2, "LC-ωPBE-D3(BJ)": 8.3, "ωB97M-V in C-PCM": 5.7}}], "net_reaction": {"about": "That bond's reaction with the neutral reagent, between separate molecules in the continuum with no explicit water, each at 1 mol/L but for water, which is pure. Against eight measured equilibria, ωB97M-V's net reactions are 28 kJ/mol (109%) too favourable for the four in which HF replaces a borate's OH, and 6 (47%) off on average for the rest. Against the NBS tables (Wagman et al., J. Phys. Chem. Ref. Data 11, Suppl. 2, 1982), ωB97M-V in SMD hydrates a lone HF 14 kJ/mol (43%) too weakly, and a water 4 kJ/mol (16%) too strongly, which by itself makes the side with HF too high.", "smiles": "F + O[Si](O)(O)[O][Ti]([OH])([OH])[OH] >> O[Si](O)(O)O + [OH][Ti]([OH])([OH])[F]", "free_energy_at_25_C_kJ_per_mol": {"ωB97M-V": -45.2, "PBE0-D3(BJ)": -42.4, "r²SCAN-D4": -47.1, "LC-ωPBE-D3(BJ)": -46.6, "CCSD(T)": -35.7, "ωB97M-V in C-PCM": -42.2}, "energy_without_thermal_terms_by_ωB97M-V_kJ_per_mol": -29.1}, "starts_in_the_search": 10813, "doubts": ["Some of these results are doubtful; see the notes after them."], "series": ["M(OH)₃–OSi(OH)₃, in which what changes is the element M", "Ti(OH)₃–OSi(OH)₃ with each etchant"], "structures_ang": {"the separate cluster": ["O 0.521 -0.227 -2.953", "Si -0.075 0.520 -1.628", "O 0.066 2.094 -2.047", "O -1.636 0.092 -1.358", "O 0.772 0.167 -0.277", "Ti 0.505 -0.461 1.419", "O 1.384 -2.027 1.698", "O -1.304 -0.715 1.428", "O 1.057 0.700 2.686", "H 0.491 -1.194 -2.992", "H -0.253 2.767 -1.428", "H -1.828 -0.224 -0.451", "H 1.195 -2.852 1.221", "H -1.922 -0.311 2.059", "H 1.029 1.670 2.623"], "the reactants' complex": ["O -3.160 -0.670 -0.408", "Si -2.072 0.383 -0.994", "O -2.502 0.928 -2.464", "O -1.923 1.749 -0.093", "O -0.605 -0.363 -1.026", "Ti 1.021 -0.869 -0.497", "O 1.963 0.828 -1.193", "O 1.053 0.302 1.270", "O 2.875 -1.463 0.441", "F -2.017 -1.841 1.602", "O 0.558 2.943 -0.699", "O -1.333 0.558 2.330", "O 1.575 -1.849 -1.887", "O 0.199 -2.276 0.697", "H -2.834 -1.212 0.366", "H -2.652 0.295 -3.182", "H -1.793 1.564 0.867", "H 1.441 1.695 -1.060", "H 0.179 0.433 1.752", "H 3.649 -1.707 -0.092", "H -0.352 2.628 -0.495", "H 3.200 -0.960 1.206", "H 1.507 1.159 1.267", "H 0.457 3.575 -1.428", "H -1.464 0.815 3.255", "H -1.676 -0.372 2.228", "H 2.449 -2.216 -2.103", "H 2.257 0.798 -2.118", "H -0.757 -2.123 1.110", "H 0.757 -2.733 1.346"], "saddle 1": ["O -1.281 2.205 -1.367", "Si -1.298 1.503 0.121", "O -1.742 2.651 1.194", "O -2.433 0.306 0.218", "O 0.172 0.909 0.355", "Ti 1.708 -0.085 0.748", "O 2.984 -1.393 0.959", "O 0.829 -0.576 2.569", "O 2.739 1.267 1.373", "F 0.544 -1.775 0.026", "O 0.175 0.488 -2.944", "O -1.770 -0.924 2.686", "O 2.228 0.129 -1.267", "O -1.019 -1.482 -1.696", "H -2.089 2.619 -1.707", "H -1.902 2.407 2.118", "H -2.315 -0.435 -0.405", "H 2.891 -2.334 0.744", "H -0.168 -0.733 2.617", "H 2.410 2.179 1.431", "H -0.220 -1.666 -0.827", "H -0.347 1.252 -2.602", "H 1.259 -1.283 3.076", "H 0.299 0.626 -3.896", "H -2.151 -0.605 1.839", "H -2.006 -1.864 2.734", "H 1.506 0.280 -1.940", "H 2.840 -0.527 -1.638", "H -0.610 -0.838 -2.350", "H -1.235 -2.304 -2.167"], "intermediate 1": ["O -0.885 1.267 3.230", "Si -0.806 1.349 1.607", "O 0.668 2.012 1.320", "O -2.041 2.227 1.011", "O -0.849 -0.133 0.905", "Ti -0.463 -1.511 -0.167", "O 1.224 -2.105 1.010", "O -1.598 -1.078 -1.540", "O 1.102 -0.506 -1.165", "F -1.343 -2.853 0.677", "O 2.611 0.000 1.751", "O -2.068 1.634 -1.650", "O 0.615 2.069 -1.444", "O 0.257 -3.138 -1.467", "H -1.676 0.897 3.650", "H 0.830 2.207 0.367", "H -2.211 2.102 0.043", "H 1.018 -2.687 1.759", "H -1.654 -1.583 -2.368", "H 0.972 0.476 -1.334", "H 2.015 -0.618 -0.858", "H 2.928 0.027 2.667", "H 2.007 0.771 1.662", "H 1.774 -1.340 1.372", "H -2.015 0.649 -1.710", "H -2.714 1.918 -2.313", "H -0.341 2.085 -1.698", "H 1.091 2.606 -2.095", "H 0.715 -3.870 -1.020", "H 0.837 -2.874 -2.201"], "saddle 2": ["O 1.793 1.974 1.453", "Si 1.933 0.502 0.787", "O 2.294 -0.595 1.962", "O 3.078 0.530 -0.381", "O 0.499 -0.023 0.181", "Ti 0.120 -1.751 -0.876", "O -0.655 -0.918 -2.271", "O -1.812 -1.678 0.093", "O 1.873 -1.794 -1.416", "F -0.242 -3.509 -1.234", "O -1.338 1.501 0.534", "O 0.599 -2.573 1.100", "O 0.130 3.734 0.138", "O -3.418 0.369 -0.728", "H 1.297 2.679 0.973", "H 3.205 -0.704 2.274", "H 2.998 -0.238 -0.984", "H -1.564 -0.598 -2.388", "H -2.451 -0.976 -0.189", "H 2.458 -2.550 -1.243", "H -1.822 -1.702 1.062", "H -2.126 1.264 -0.018", "H -1.000 2.398 0.285", "H 0.373 3.999 -0.764", "H 0.902 -3.495 1.106", "H 1.271 -2.046 1.594", "H -0.441 0.707 0.341", "H -0.089 4.561 0.598", "H -4.287 0.474 -0.307", "H -3.580 0.455 -1.682"], "intermediate 2": ["O 1.962 1.747 1.675", "Si 1.169 0.325 1.620", "O 0.273 0.192 2.991", "O 2.167 -0.953 1.520", "O 0.181 0.246 0.306", "Ti -0.033 -1.331 -1.568", "O -1.663 -0.014 -2.016", "O -2.149 -0.988 1.992", "O -0.223 -2.261 -2.892", "F 1.382 -2.185 -0.671", "O -2.332 1.163 0.292", "O 1.218 0.103 -2.377", "O 2.731 1.854 -1.007", "O -1.395 -2.189 -0.265", "H 2.353 1.991 0.805", "H 0.074 0.985 3.512", "H 2.007 -1.552 0.755", "H -1.545 0.587 -2.770", "H -2.726 -1.487 2.591", "H 2.649 2.727 -1.428", "H -1.392 -0.676 2.533", "H -2.716 2.017 0.543", "H -2.580 0.510 0.984", "H -2.034 0.521 -1.267", "H 1.680 -0.073 -3.212", "H 1.770 0.745 -1.844", "H -0.657 0.773 0.338", "H 3.668 1.618 -1.111", "H -2.173 -2.644 -0.623", "H -1.668 -1.751 0.596"], "saddle 3": ["O 0.798 -0.155 -3.685", "Si 0.852 0.293 -2.117", "O 0.492 1.896 -2.089", "O 2.324 -0.077 -1.525", "O -0.244 -0.433 -1.149", "Ti 0.207 -0.302 1.852", "O 0.323 -2.124 0.896", "O 2.602 -3.408 1.000", "O 0.504 -0.706 3.397", "F 1.851 0.204 1.113", "O -2.675 0.530 -0.556", "O -1.857 -0.603 1.678", "O -1.255 2.809 -0.210", "O -0.332 1.681 1.958", "H 1.107 -1.037 -3.942", "H 0.951 2.506 -2.687", "H 2.385 -0.018 -0.548", "H 0.140 -1.938 -0.050", "H 2.557 -4.234 1.508", "H -0.600 2.641 -0.930", "H 3.285 -2.880 1.444", "H -2.427 1.482 -0.485", "H -3.541 0.481 -0.988", "H 1.197 -2.627 0.947", "H -2.292 -0.211 0.865", "H -2.176 -1.517 1.762", "H -1.187 -0.133 -1.105", "H -1.428 3.763 -0.201", "H -0.879 1.961 2.710", "H -0.686 2.156 1.137"], "the products' complex": ["O 1.547 1.026 4.735", "Si 1.291 0.523 3.211", "O 0.050 -0.561 3.257", "O 2.647 -0.094 2.573", "O 0.775 1.710 2.193", "Ti 0.592 -1.073 -0.733", "O 1.444 -0.478 -2.531", "O -1.554 -0.839 -1.940", "O 1.949 -1.102 0.198", "F 0.411 -2.784 -1.389", "O -0.393 -0.316 -4.375", "O 0.187 0.969 -0.394", "O -2.366 1.605 -1.022", "O -0.740 -1.479 0.835", "H 2.318 1.575 4.947", "H 0.086 -1.294 3.893", "H 2.535 -0.497 1.670", "H 2.043 0.286 -2.523", "H -2.056 -0.037 -1.665", "H -2.993 1.708 -0.287", "H -2.153 -1.592 -1.818", "H -0.392 -1.048 -5.011", "H -2.564 2.329 -1.637", "H 0.830 -0.386 -3.329", "H -0.723 1.311 -0.589", "H 0.427 1.298 0.506", "H 0.026 2.266 2.460", "H -1.033 -0.575 -3.673", "H -0.511 -1.161 1.748", "H -1.681 -1.290 0.689"]}, "notes_on_the_results": {"doubts": ["For saddle 2: a further imaginary mode of 120i cm⁻¹ remained, though it was pushed along that mode and relaxed again."]}, "run_times": ["search by a learned potential (OrbMol-v2) plus a model of solvation (30 atoms): 673 s on 32 vCPUs (Intel Xeon).", "convergence of saddles, with the descents to their ends, by B3LYP-D4 in C-PCM water, in PySCF, 8 runs (30 atoms): 467 to 1,742 s each on 16 vCPUs (AMD EPYC, Intel Xeon).", "relaxation of the lowest candidates by B3LYP-D4 in C-PCM water, in PySCF, 11 runs (30 atoms): 287 to 1,280 s each on 16 vCPUs (AMD EPYC, Intel Xeon).", "search by a learned potential (OrbMol-v2) plus a model of solvation, 5 runs (15 to 30 atoms): 167 to 2,408 s each on 16 vCPUs (AMD EPYC, Intel Xeon).", "vibrations by B3LYP-D4 in C-PCM water, in PySCF, 10 runs (30 atoms): 779 to 1,361 s each on 32 vCPUs (AMD EPYC, Intel Xeon).", "def2-TZVPD single points in PySCF, in four functionals in SMD water, and in ωB97M-V also in C-PCM and a vacuum, 17 runs (30 atoms): 868 to 1,553 s each on 8 vCPUs (AMD EPYC, Intel Xeon).", "relaxation of the lowest candidates by B3LYP-D4 in C-PCM water, in PySCF (15 atoms): 236 s on 8 vCPUs (AMD EPYC).", "vibrations by B3LYP-D4 in C-PCM water, in PySCF (15 atoms): 231 s on 16 vCPUs (AMD EPYC).", "relaxation of the lowest candidates by B3LYP-D4 in C-PCM water, in PySCF, 8 runs (2 to 15 atoms): 12 to 165 s each on 4 vCPUs (AMD EPYC, Intel Xeon).", "vibrations by B3LYP-D4 in C-PCM water, in PySCF, 4 runs (2 to 15 atoms): 7 to 311 s each on 4 vCPUs (AMD EPYC).", "search by a learned potential (OrbMol-v2) plus a model of solvation, 3 runs (2 to 9 atoms): 11 to 208 s each on 4 vCPUs (AMD EPYC).", "def2-TZVPD single points in PySCF, in four functionals in SMD water, and in ωB97M-V also in C-PCM and a vacuum, 5 runs (2 to 15 atoms): 11 to 328 s each on 4 vCPUs (AMD EPYC, Intel Xeon)."]}